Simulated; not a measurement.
{"formula": "YNiAs", "space_group": "P6_3/mmc", "property": "band gap", "method": {"name": "HSE06, without phonons or spin–orbit coupling", "program": "dft", "known_error": "In our tests HSE06 closed several narrow gaps, of up to 0.3 eV, and an optical one of 0.75 eV. A zero can also be false where the real crystal has a lower symmetry."}, "values": {"band_gap_eV": 0.0}, "structure": {"cell": {"a": 4.026, "c": 15.497}, "sites": [["Y", "2a", 0, 0, 0], ["Y", "2b", 0, 0, 0.25], ["Ni", "4f", "1/3", "2/3", 0.1319], ["As", "4f", "1/3", "2/3", 0.6216]], "relaxed_in": "r²SCAN", "starting_structure": "a calculated one from the Open Quantum Materials Database"}, "ground_state": {"method": "r²SCAN", "program": "dft", "energy_above_hull_meV_per_atom": 39, "band_gap_eV": 0.0, "magnetic_order": "none"}, "run_times": {"this_property": ["HSE06 single point with band energies (12 atoms, 98 k-points, bands at 2 k-points): 68 s on 16 vCPUs (Intel Xeon)."]}}